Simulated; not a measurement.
{"formula": "LaAlO3", "space_group": "C2/c", "property": "electric field gradients and quadrupole couplings", "method": {"name": "r²SCAN", "program": "dft", "known_error": "In our tests on 74 crystals, 83 quadrupole couplings of various elements lay typically 10% from the measured ones, and within 25% four times in five, though small ones can be far off."}, "notes": ["The gradients are for atoms at rest. Vzz is the tensor's principal value of largest size. A coupling is the size of eQVzz/h, for the isotope's tabulated quadrupole moment Q (Stone, IAEA, INDC(NDS)-0833, 2021). A site's number counts its element's sites in the structure's order.", "The remaining notes are on the crystal's structure and ground state.", "The gap in r²SCAN is typically 20 to 30% too narrow, by our tests."], "caution": "Some of these results are doubtful; see the notes after them.", "values": {"sites": {"La1": {"Vzz_1e21_V_per_m2": 13.5, "asymmetry": 0.79, "isotope": "139La", "quadrupole_coupling_size_MHz": 67.4, "highest_NQR_line_MHz": 13.5}, "La2": {"Vzz_1e21_V_per_m2": -22.2, "asymmetry": 0.74, "isotope": "139La", "quadrupole_coupling_size_MHz": 111, "highest_NQR_line_MHz": 22.3}, "Al": {"Vzz_1e21_V_per_m2": -1.77, "asymmetry": 0.69, "Vzz_axis": "at 29° to its shortest bond (to O)", "isotope": "27Al", "quadrupole_coupling_size_MHz": 6.28, "highest_NQR_line_MHz": 1.75}, "O1": {"Vzz_1e21_V_per_m2": 2.32, "asymmetry": 0.92, "isotope": "17O", "quadrupole_coupling_size_MHz": 1.43, "highest_NQR_line_MHz": 0.384}, "O2": {"Vzz_1e21_V_per_m2": 1.95, "asymmetry": 0.83, "isotope": "17O", "quadrupole_coupling_size_MHz": 1.21, "highest_NQR_line_MHz": 0.328}, "O3": {"Vzz_1e21_V_per_m2": 3.7, "asymmetry": 0.15, "isotope": "17O", "quadrupole_coupling_size_MHz": 2.29, "highest_NQR_line_MHz": 0.684}}}, "structure": {"cell": {"a": 10.322, "b": 9.923, "c": 5.814, "beta": 104.21}, "sites": [["La", "4e", 0, 0.0984, 0.25], ["La", "4e", 0, 0.6756, 0.25], ["Al", "8f", 0.2078, 0.4101, 0.2604], ["O", "8f", 0.1184, 0.1124, 0.6588], ["O", "8f", 0.1232, 0.266, 0.1358], ["O", "8f", 0.1551, 0.4726, 0.5145]], "relaxed_in": "r²SCAN", "starting_structure": "a calculated one from the Alexandria database"}, "ground_state": {"method": "r²SCAN", "program": "dft", "energy_above_hull_meV_per_atom": 139, "magnetic_order": "none"}, "notes_on_the_results": {"notes": ["By Löwdin's projections, Al's p orbital along the axis of Vzz holds 0.43 electrons, and the two across it 0.41 each on average. These counts move charge from anions to cations, so they compare only between sites with like neighbours, and to about 0.03 electron. In our tests an imbalance of under 0.2 electron followed the gradient poorly.", "Where the asymmetry is near 1, Vzz's sign and axis say little.", "The remaining notes are on the crystal's structure and ground state.", "The crystal lies 139 meV per atom above another structure of this formula, a measured one (COD 1521190) in space group R-3c."]}, "run_times": {"this_property": ["r²SCAN single point with electric field gradients (20 atoms, 144 k-points): 9 s on 16 vCPUs (AMD EPYC).", "r²SCAN single point (20 atoms, 144 k-points): 11 s on 16 vCPUs (AMD EPYC).", "Together these used 5.3 vCPU-minutes."]}}